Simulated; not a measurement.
{"formula": "Zr6BiSb", "space_group": "Pm-3", "property": "plasma frequency and Fermi velocity", "method": {"name": "r²SCAN", "program": "The DFT code and BoltzTraP2 26.3.1", "known_error": "In our tests on 28 metals, its plasma frequencies missed the measured ones by 13% in the median and were mostly too high, most of all in the magnets Fe and FeSn, at 1.7 and 2.6 times the measured."}, "notes": ["BoltzTraP2 interpolated the bands from 498 irreducible k-points. The sums over the Fermi surface are at 300 K, without spin–orbit coupling. The plasma frequency is Drude's, unscreened. All electrons are taken to have one mean free path λ, which isn't calculated. Correlations that make electrons heavier are left out."], "structure": {"cell": {"a": 5.649}, "sites": [["Zr", "6f", 0.2523, 0, 0.5], ["Bi", "1a", 0, 0, 0], ["Sb", "1b", 0.5, 0.5, 0.5]], "relaxed_in": "r²SCAN", "starting_structure": "a calculated one from the Alexandria database"}, "values": {"plasma_frequency_eV": 3.98, "rms_fermi_velocity_1e5_m_per_s": 3.18, "resistivity_times_mean_free_path_1e-16_ohm_m2": 10.5}, "ground_state": {"method": "r²SCAN", "program": "dft", "energy_above_hull_meV_per_atom": 81, "magnetic_order": "none"}, "notes_on_the_results": {"notes": ["On their own k-mesh, these sums have 1.35 states per eV and atom at the Fermi level."]}, "run_times": {"this_property": ["r²SCAN single point with band energies, 2 runs (8 atoms, 250 k-points): 10 s (bands at 35 k-points) and 16 s (bands at 88 k-points) on 4 vCPUs (AMD EPYC).", "r²SCAN single point with band energies, 5 runs (8 atoms, 250 k-points): from 12 s (bands at 195 k-points) to 16 s (bands at 498 k-points) on 16 vCPUs, summing to 66 s.", "BoltzTraP2, band interpolation and Boltzmann transport, 4 runs (8 atoms, 8 bands): from 3 s (88 irreducible k-points) to 7 s (498 irreducible k-points) on 4 vCPUs (AMD EPYC), summing to 19 s.", "Together these used 21 vCPU-minutes."]}}